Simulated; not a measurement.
{"formula": "BaAg3Ga2", "space_group": "C2/m", "property": "optical response and colour of a metal", "method": {"name": "r²SCAN", "program": "dft", "known_error": "In our tests on 21 metals, its reflectance near 633 nm missed the measured one by 4 percentage points in the median, but by 19 to 28 in copper, TiN and AuAl₂, and in an earlier test by 38 in VN."}, "notes": ["The spectrum is that of independent particles, without local fields or spin–orbit coupling. The free electrons' damping isn't calculated, but taken as 0.1 eV. The transitions between bands are smeared by 0.1 eV, and their lifetimes, which would smooth peaks and dips, are left out.", "A reflectance is a flat surface's at normal incidence, and the colour is that of its mirror reflection in daylight. They and ε are means over polarisations. The film is free-standing and has that mean ε, and the sunlight is AM1.5G. The sphere is far smaller than the wavelength, and a value for a range is a mean over photon energy.", "r²SCAN puts the filled d bands of Ag too high, so any transitions from them begin too low, in a true metal by some tenths of an eV.", "The lowest plasmon is taken as the first energy at which ε₁ rises through zero with an ε₂ under 2, or under 5 if that zero is sharp. The strongest peak of energy loss can lie far higher. Over 8 eV ε₁ often grazes zero, so the plasmon can be many eV wide, and another zero could have counted. Its energy hasn't been tested against measurement."], "values": {"unscreened_plasma_energy_of_free_electrons_eV": 3.76, "least_unscreened_plasma_energy_over_polarisations_eV": 2.89, "polarisation_of_plasmon_and_onset": "in the direction in which the crystal conducts best", "lowest_plasmon_eV": 8.73, "interband_onset_eV": null, "reflectance_percent": {"450 nm": 52, "550 nm": 65, "633 nm": 72, "650 nm": 72}, "permittivity_at_633_nm": {"ε1": -12, "ε2": 13}, "interband_ε2": {"0.5 eV": 81, "0.75 eV": 55, "1 eV": 44, "1.25 eV": 31, "1.5 eV": 23, "2 eV": 12, "3 eV": 6.7, "5 eV": 5.8}, "plasmonic_quality_−ε1/ε2_at_633_nm": 0.94, "colour_CIELAB": {"L*": 85, "a*": 1, "b*": 12, "C*": 12}, "sunlight_absorbed_by_an_opaque_piece_percent": 32, "daylight_through_a_10_nm_film_percent": 37, "width_of_hyperbolic_range_eV": 0.0, "absorption_of_a_small_sphere_in_water_um2_per_um3": {"400 to 700 nm": 29, "700 to 1350 nm": 3.9}, "mean_interband_ε2_from_800_to_2500_nm": 44}, "structure": {"cell": {"a": 17.046, "b": 4.432, "c": 7.938, "beta": 114.62}, "sites": [["Ba", "4i", 0.155, 0, 0.0693], ["Ag", "4i", 0.033, 0, 0.3626], ["Ag", "4i", 0.3181, 0, 0.5601], ["Ag", "4i", 0.4117, 0, 0.3398], ["Ga", "4i", 0.1855, 0, 0.6545], ["Ga", "4i", 0.4808, 0, 0.8263]], "relaxed_in": "r²SCAN", "starting_structure": "a calculated one from the Alexandria database"}, "ground_state": {"method": "r²SCAN", "program": "dft", "energy_above_hull_meV_per_atom": 58, "magnetic_order": "none"}, "notes_on_the_results": {"notes": ["The free electrons' plasma energy is 3.76 eV (4.6 along b, 3.6 at 5° from a and 2.9 nearly perpendicular to the ab plane). The plasmon is given for light polarised in the direction in which the crystal conducts best. That polarisation's ε₁ first rises through zero at 3.73 eV, but with an ε₂ of 5.3 that is too damped to count as a plasmon. The lowest zero that is sharp, or has little loss, is the plasmon at 8.73 eV.", "For light polarised in the direction in which the crystal conducts best, the ε₂ of the transitions between bands is already over 1 at 0.3 eV, the lowest energy that is looked at, so no onset is given. A clear window, in which it stays under 1 just above the plasmon, is looked for only where the plasmon lies under 5 eV.", "At 633 nm, by axis, ε is −14 + 12i at 31° from c, −13 + 8.4i along b and −8.2 + 18i at 55° from a. Depending on the polarisation, the reflectance runs from 64 to 77%, a contrast of 13 points.", "The absorption of a small sphere of it in water has no strong, clear peak between 0.5 and 5 eV, but rises to 82 μm² per μm³ by 5 eV. The sphere's plasmon needs ε₁ near −3.5 and a small ε₂.", "From 4.06 eV to 5.05 eV, ε₁ is negative for one polarisation and positive for another, and that is the widest of several such stretches. But to count as hyperbolic it has to be larger in size than ε₂ in both, and no such range is 0.05 eV wide. Within that stretch it comes nearest at 4.48 eV, where ε is −1.2 + 5.7i at 27° from c and 0.81 + 5.6i at 52° from a.", "The remaining notes are on the crystal's structure and ground state.", "Another structure of this formula, one from Alexandria in space group Cmcm, lies 32 meV per atom below the crystal."]}, "run_times": {"this_property": ["r²SCAN single point with independent-particle optics (12 atoms, 240 k-points, 60-point k-mesh for the optics, 182 bands, k·p interpolation between the k-points): 62 s on 16 vCPUs (Intel Xeon)."]}}